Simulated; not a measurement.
{"title": "First ligand exchange, on hydroxylated monoclinic HfO₂(-111), with 2.3 terminal OH and 2.3 bridging OH per nm²: Ga(NMe₂)₃ monomer binds at O–H and loses NMe₂ as HNMe₂", "sort": "first ligand exchange", "process": "Steps of this sort occur in a precursor's half-cycle of atomic layer deposition. These molecules and this surface are one of many combinations that were calculated for comparison, and need not be a working process.", "equation": "O–H* + Ga(NMe₂)₃ → O–Ga(NMe₂)₂* + HNMe₂", "notation": "A star marks what is bound to the surface. NMe₂ is dimethylamido. Ga(NMe₂)₃ arrives as a monomer. Such compounds can form dimers or chains, and the energies leave out what it takes to part those.", "surface": "hydroxylated monoclinic HfO₂(-111), with 2.3 terminal OH and 2.3 bridging OH per nm²", "molecules": ["Ga(NMe₂)₃, tris(dimethylamido)gallium", "HNMe₂, dimethylamine"], "series": [{"series": "on several surfaces: Ga(NMe₂)₃ monomer binds at X–H and loses NMe₂ as HNMe₂", "what_changes": "the surface", "here": "hydroxylated monoclinic HfO₂(-111), with 2.3 terminal OH and 2.3 bridging OH per nm²"}, {"series": "on hydroxylated monoclinic HfO₂(-111), with 2.3 terminal OH and 2.3 bridging OH per nm²: M(NMe₂)₃ binds at O–H and loses NMe₂ as HNMe₂", "what_changes": "the central atom M", "here": "Ga (monomer)"}, {"series": "on hydroxylated monoclinic HfO₂(-111), with 2.3 terminal OH and 2.3 bridging OH per nm²: GaL₃ binds at O–H and loses L as HL", "what_changes": "the ligand L", "here": "NMe₂ (monomer)"}], "method": {"slab": "The slab was cut from the bulk crystal, with 3 trilayers, of which the lowest is held. Water was split on it, at places that were sought with the learned potential PET-MAD and ranked in r²SCAN+rVV10. Its back has the same ending, which is held too. The cell has r²SCAN+rVV10's own lattice constants. A terminal OH can lean over to bridge two Hf at almost no change of energy, so an adsorbate can move it. On the like face of ZrO₂ every OH is bridging. For this record DFT relaxed all but the 45 held atoms of the slab's 126 (Hf₃₆H₁₂O₇₈), in a periodic cell of 11.87 by 12.09 Å at 114° (1.31 nm²) that is 27.5 Å high.", "dft": "Plane-wave PAW DFT in our DFT code, with a cutoff of 540 eV (around which the plane waves fade out), the Γ point alone, Gaussian smearing of 0.01 eV and a dipole correction. Each gas is one molecule in a box, at the same cutoff. Structures were converged on r²SCAN+rVV10's own forces, to 0.03 eV/Å unless a doubt says otherwise, by our optimiser, in which a learned potential only chooses the next point. Each energy is then a single point with a search for lower electronic states, magnetic ones included. The values in HSE06-D3(BJ), rev-vdW-DF2, RPBE and ωB97M-V are such single points on r²SCAN+rVV10's structures, and not those methods' own minima or saddles. RPBE has no dispersion term, so can put a state that dispersion binds, as it does a large adsorbed molecule, far too high.", "search": "Paths were searched with the potential PET-MAD (PET-MAD-S 1.6, learned from r²SCAN without spin), with D3(BJ) added. From 26 choices of reacting atoms it relaxed 207 poses with the bonds half made, tried to climb from 32 of them to saddles, and drove the bonds from 20 other starts, and found 45 paths, repeats included. The choices were of these sorts: at an OH bonded to one Hf, with that group's own hydrogen; at an OH bonded to two Hf, with that group's own hydrogen; at an OH bonded to two Hf, with the proton of a neighbour, an OH bonded to one Hf; at an OH bonded to one Hf, with the proton of a neighbour, an OH bonded to two Hf; at an O atom bonded to three Hf, with the proton of a neighbour, an OH bonded to two Hf; at an O atom bonded to three Hf, with the proton of a neighbour, an OH bonded to one Hf; at an OH bonded to one Hf, with that group's own hydrogen, from a start that also touches an O atom bonded to three Hf; at an OH bonded to two Hf, with that group's own hydrogen, from a start that also touches an OH bonded to one Hf; and 2 more. A second learned potential made 185 further searches for saddles and relaxed 200 poses of the adsorbed gas. The path that is given began as the second potential's proposal. 2 of the lowest paths were then tried in DFT. Each saddle has a negative curvature in DFT, and was followed down on both sides. A lower path, or another reaction altogether, may exist. Any barrier between the gas and the path's start wasn't searched for in DFT.", "zero_point_terms": "They are harmonic, from the vibrations of 18 atoms at and around the reacting bonds, with all the others held. Each is for r²SCAN+rVV10's own states, and needn't suit a method whose value is between others. None is given for a value whose free molecule isn't wholly among those atoms.", "warnings": "The optimiser's points go through the program's interface for dynamics, which can warn of a trajectory's energy whenever the search jumps to an unrelated structure. A real change of electronic state at a given structure shows against its single point, and is then listed as a doubt."}, "known_errors": ["This sort of step missed our check against measurements. Against 4 measured apparent activation energies, of silanes with silica's OH and of water with Al–CH₃, with zero-point terms added, r²SCAN+rVV10 was off by 0.27 eV on average (31% of their mean size), and too low in 2. On the same structures the error was 0.26 eV (30%) in HSE06-D3(BJ), 0.28 eV (33%) in rev-vdW-DF2, 0.48 eV (56%) in RPBE. Of 5 differences over 0.3 eV between those cases, r²SCAN+rVV10 had the right sign in 3, and was off by 0.45 eV (55%) on average. One reference was measured in supercritical CO₂, and one is our slope through two measured rates. No barrier of a metal precursor, or on a nitride, was checked. As a rough test of energies, one molecule's ligand exchanges in r²SCAN+rVV10 released this share of a whole cycle's measured heat, which includes the film's condensation: 72% for Al₂O₃.", "In 97 random steps of this kind, searched with one potential, a second search with twice the tries found a path more than 0.1 eV lower, or one with no barrier, in 16, where barriers averaged 0.9 eV. Three slower ones hadn't ended, and neither search can find a mechanism that wasn't among its routes.", "On our structures, mostly of non-metals, VASP's single points repeated 133 of r²SCAN+rVV10's barriers to 0.008 eV on average (1% of their mean size), and 159 reaction energies to 0.012 eV (1%). A finer k-mesh moved such values by under 0.01 eV on average (under 1%), and by 0.17 eV at most.", "Energies are electronic ones, extrapolated to no smearing, with no zero-point, thermal or entropy terms and no spin–orbit coupling. They hold for this slab and coverage, and the slab's size wasn't varied for this case."], "doubts": ["Some of these results are doubtful; see the notes after them."], "reacting_bonds": {"site_and_mechanism": "at an O atom bonded to three Hf, with the proton of a neighbour, an OH bonded to one Hf", "bonds_to_form": ["H124–N129", "Ga127–O109"], "bonds_to_break": ["O121–H124"], "bonds_free_to_break_or_stay": ["Ga127–N129"]}, "outcome": "One saddle was found on the path. The path's largest rise is from the path's end to the products apart.", "values": [{"quantity": "barrier", "definition": "The energy of the saddle less that of the adsorbed complex. The path itself starts 0.05 eV above the latter, and no barrier between those two was calculated.", "eV": {"r²SCAN+rVV10": 0.51, "HSE06-D3(BJ)": 0.54, "rev-vdW-DF2": 0.49, "RPBE": 0.64, "ωB97M-V": 0.68}, "agreement": "The slab's 4 methods with dispersion span 0.19 eV, or 37% of r²SCAN+rVV10's value.", "zero_point_term_to_add_eV": {"r²SCAN+rVV10": -0.15}}, {"quantity": "saddle's energy from the gas", "definition": "The energy of the saddle less that of the reactants apart. It's negative where the saddle lies below the gas's level.", "eV": {"r²SCAN+rVV10": -2.7, "HSE06-D3(BJ)": -2.8, "rev-vdW-DF2": -2.18, "RPBE": 0.22, "ωB97M-V": -2.67}, "agreement": "The slab's 4 methods with dispersion agree on the sign, and span 0.62 eV, or 23% of r²SCAN+rVV10's value. RPBE, without dispersion, has the opposite sign to r²SCAN+rVV10."}, {"quantity": "reverse barrier", "definition": "The energy of the saddle less that of the path's end.", "eV": {"r²SCAN+rVV10": 1.04, "HSE06-D3(BJ)": 1.03, "rev-vdW-DF2": 1.0, "RPBE": 1.1, "ωB97M-V": 1.13}, "agreement": "The slab's 4 methods with dispersion span 0.13 eV, or 12% of r²SCAN+rVV10's value.", "zero_point_term_to_add_eV": {"r²SCAN+rVV10": -0.17}}, {"quantity": "largest rise", "definition": "Each method's own largest rise from one state to a later one, between the reactants and the products, among the states that it calculated. In r²SCAN+rVV10 it's from the path's end to the products apart.", "eV": {"r²SCAN+rVV10": 0.83, "HSE06-D3(BJ)": 0.77, "rev-vdW-DF2": 0.73, "RPBE": 0.64, "ωB97M-V": 0.87}, "agreement": "The slab's 4 methods with dispersion span 0.14 eV, or 17% of r²SCAN+rVV10's value.", "zero_point_term_to_add_eV": {"r²SCAN+rVV10": -0.08}}, {"quantity": "adsorption energy", "definition": "The energy of the adsorbed complex less that of the reactants apart. It's negative where the gas binds. The value includes a change of the surface's own, in which Hf107–O121 parted. Only places near the reacting sites were searched.", "eV": {"r²SCAN+rVV10": -3.21, "HSE06-D3(BJ)": -3.33, "rev-vdW-DF2": -2.67, "RPBE": -0.42, "ωB97M-V": -3.35}, "agreement": "The slab's 4 methods with dispersion agree on the sign, and span 0.68 eV, or 21% of r²SCAN+rVV10's value. RPBE, without dispersion, has the same sign as r²SCAN+rVV10."}, {"quantity": "reaction energy", "definition": "The energy of the products apart less that of the reactants apart. It's negative where the step releases energy. The surface after was relaxed from this path's end, and may not be in its lowest form.", "eV": {"r²SCAN+rVV10": -2.91, "HSE06-D3(BJ)": -3.06, "rev-vdW-DF2": -2.45, "RPBE": -0.9, "ωB97M-V": -2.93}, "agreement": "The slab's 4 methods with dispersion agree on the sign, and span 0.61 eV, or 21% of r²SCAN+rVV10's value. RPBE, without dispersion, has the same sign as r²SCAN+rVV10."}, {"quantity": "reaction energy before anything leaves", "definition": "The energy of the path's end less that of the reactants apart.", "eV": {"r²SCAN+rVV10": -3.74, "HSE06-D3(BJ)": -3.83, "rev-vdW-DF2": -3.18, "RPBE": -0.88, "ωB97M-V": -3.8}, "agreement": "The slab's 4 methods with dispersion agree on the sign, and span 0.65 eV, or 17% of r²SCAN+rVV10's value. RPBE, without dispersion, has the same sign as r²SCAN+rVV10."}, {"quantity": "desorption energy of what leaves", "definition": "The energy of the products apart less that of the path's end. It includes the surface's relaxation afterwards, and no barrier to it was searched for.", "eV": {"r²SCAN+rVV10": 0.83, "HSE06-D3(BJ)": 0.77, "rev-vdW-DF2": 0.73, "RPBE": -0.03, "ωB97M-V": 0.87}, "agreement": "The slab's 4 methods with dispersion agree on the sign, and span 0.14 eV, or 17% of r²SCAN+rVV10's value.", "zero_point_term_to_add_eV": {"r²SCAN+rVV10": -0.08}}], "rate_constants": {"about": "log₁₀ of rates in s⁻¹ over one saddle at one site, by harmonic transition-state theory. Each takes its method's energies, and r²SCAN+rVV10's quantum vibrations of the atoms that the zero-point terms cover, with those under 50 cm⁻¹ raised to that. The spread is that of the methods with dispersion. It isn't the whole error, since tunnelling, other paths, anharmonic motion and the other atoms' entropy are left out. None is given where a barrier is too low for the theory, or from a molecule that the method binds by under 3kT. They haven't been checked against measurements, and aren't rates of growth or etching.", "tables": [{"of": "From the adsorbed complex over the saddle. The molecule can desorb instead, so this doesn't rank gases by how readily they react. Another stretch of the step rises by more than this barrier, so the whole step can be slower.", "rates": [{"celsius": 100, "log10_per_second": {"r²SCAN+rVV10": 8.4, "HSE06-D3(BJ)": 8.0, "rev-vdW-DF2": 8.7, "RPBE": 6.6, "ωB97M-V": 6.1}, "spread_in_decades": 2.6}, {"celsius": 200, "log10_per_second": {"r²SCAN+rVV10": 9.5, "HSE06-D3(BJ)": 9.2, "rev-vdW-DF2": 9.7, "RPBE": 8.1, "ωB97M-V": 7.7}, "spread_in_decades": 2.0}, {"celsius": 300, "log10_per_second": {"r²SCAN+rVV10": 10.2, "HSE06-D3(BJ)": 10.0, "rev-vdW-DF2": 10.4, "RPBE": 9.0, "ωB97M-V": 8.7}, "spread_in_decades": 1.7}, {"celsius": 400, "log10_per_second": {"r²SCAN+rVV10": 10.7, "HSE06-D3(BJ)": 10.5, "rev-vdW-DF2": 10.9, "RPBE": 9.7, "ωB97M-V": 9.4}, "spread_in_decades": 1.5}]}, {"of": "Backwards from the path's end over the saddle. The molecule can desorb instead, so this doesn't rank gases by how readily they react.", "rates": [{"celsius": 100, "log10_per_second": {"r²SCAN+rVV10": 0.6, "HSE06-D3(BJ)": 0.7, "rev-vdW-DF2": 1.2, "RPBE": null, "ωB97M-V": -0.6}, "spread_in_decades": 1.8}, {"celsius": 200, "log10_per_second": {"r²SCAN+rVV10": 3.2, "HSE06-D3(BJ)": 3.2, "rev-vdW-DF2": 3.6, "RPBE": null, "ωB97M-V": 2.2}, "spread_in_decades": 1.4}, {"celsius": 300, "log10_per_second": {"r²SCAN+rVV10": 4.8, "HSE06-D3(BJ)": 4.8, "rev-vdW-DF2": 5.1, "RPBE": null, "ωB97M-V": 4.0}, "spread_in_decades": 1.1}, {"celsius": 400, "log10_per_second": {"r²SCAN+rVV10": 6.0, "HSE06-D3(BJ)": 6.0, "rev-vdW-DF2": 6.3, "RPBE": null, "ωB97M-V": 5.3}, "spread_in_decades": 1.0}]}]}, "notes": ["The search met a form of the surface 0.03 eV below the one that it began from, and energies count from the lower. A state that doesn't share that form may be too high by about as much.", "A separate search over sites and conformers found no product of this equation alone that lies more than 0.05 eV below this path's.", "In the potential, 1 of the 45 paths that were found reached the product with no saddle.", "DFT's first path had no barrier, and ended on the surface, before anything left, at -2.96 eV from the reactants apart in r²SCAN+rVV10. It then tried the proposed paths whose products the potential put lower. This record gives the second path. The first's last energy is -2.45 eV."], "states": {"about": "All of these are r²SCAN+rVV10's, unless a key names another method. An atom's number is its place in the cell, and a bonded neighbour is any atom within about 1.3 times the sum of the covalent radii, which at a saddle can be a mere contact. Energies count from the surface before the step, with any arriving gas far away. An imaginary wavenumber is from DFT's curvature along a direction that the optimiser's model gave, so its size is a lower limit. Stiff vibrations are the harmonic ones above 1300 cm⁻¹, of the atoms around the reacting bonds alone. A slab's gap and edges are those of the whole thin slab at its k-points, surface states and underside included, so they aren't the material's own. Where a molecule has no bound empty level, its LUMO is a state of its box. The dipole is the whole cell's, and is positive where its positive end is on top.", "in_order": [{"state": "the surface before the step", "is": "a minimum", "lengths_Å": {"O121–H124": 0.96}, "stiff_vibrations_per_cm": [3785], "bonded_neighbours_Å": {"O109": "Hf100 2.04, Hf97 2.14, Hf107 2.18", "O121": "H124 0.96, Hf97 2.19, Hf107 2.29", "H124": "O121 0.96"}, "bader_charges_e": {"O109": -1.33, "O121": -1.27, "H124": 0.56}, "gap_eV": {"r²SCAN+rVV10": 4.83, "HSE06-D3(BJ)": 5.91}, "band_edges_from_the_vacuum_eV": {"r²SCAN+rVV10": {"highest_filled": -6.82, "lowest_empty": -1.98}, "HSE06-D3(BJ)": {"highest_filled": -7.52, "lowest_empty": -1.61}}, "dipole_e_Å": 0.14}, {"state": "the arriving gas", "is": "a molecule of GaC₆H₁₈N₃", "lengths_Å": {"Ga127–N129": 1.81}, "bonded_neighbours_Å": {"Ga127": "N138 1.81, N147 1.81, N129 1.81", "N129": "C130 1.44, C128 1.44, Ga127 1.81"}, "bader_charges_e": {"Ga127": 1.65, "N129": -1.28}, "homo_lumo_gap_eV": {"r²SCAN+rVV10": 4.29, "HSE06-D3(BJ)": 4.8}}, {"state": "the adsorbed complex", "is": "a minimum off the path, the lowest that was found with the gas whole, which may lie at another site", "energy_eV": -3.21, "lengths_Å": {"Ga127–N129": 1.96, "Ga127–O121": 1.91, "N138–Hf107": 2.39}, "bonded_neighbours_Å": {"Hf107": "O96 2.08, O83 2.13, O109 2.15, O116 2.16, O85 2.17, O114 2.20, N138 2.39", "O121": "H124 0.97, Ga127 1.91, Hf97 2.13", "Ga127": "N147 1.87, N129 1.96, N138 2.00, O121 1.91", "N129": "C130 1.48, C128 1.49, Ga127 1.96, Hf100 2.42", "N138": "C137 1.48, C139 1.49, Ga127 2.00, Hf107 2.39"}, "bader_charges_e": {"Hf107": 2.73, "O121": -1.3, "Ga127": 1.78, "N129": -1.23, "N138": -1.22, "sum over the atoms from the gas": 0.05}, "gap_eV": {"r²SCAN+rVV10": 2.56, "HSE06-D3(BJ)": 3.59}, "dipole_e_Å": 0.23, "other_bonds_since_the_reactants": "Hf100–N129, Hf107–N138 and O121–Ga127 formed, and Hf107–O121 parted"}, {"state": "the path's start", "is": "a minimum", "energy_eV": -3.15, "lengths_Å": {"H124–N129": 2.77, "Ga127–O109": 2.52, "O121–H124": 0.96, "Ga127–N129": 1.89}, "other_bonds_since_the_reactants": "Hf100–N147, Hf107–N138 and O121–Ga127 formed, and Hf107–O121 parted"}, {"state": "the saddle", "is": "a saddle", "energy_eV": -2.7, "lengths_Å": {"H124–N129": 1.42, "Ga127–O109": 2.15, "O121–H124": 1.14, "Ga127–N129": 2.05}, "angles_deg": {"O121–H124–N129": 137, "Ga127–N129–H124": 68, "N129–Ga127–O109": 152}, "imaginary_wavenumber_per_cm": 895, "bonded_neighbours_Å": {"O109": "Ga127 2.15, Hf100 2.16, Hf107 2.20, Hf97 2.21", "O121": "H124 1.14, Ga127 1.95, Hf97 2.07", "H124": "O121 1.14", "Ga127": "O121 1.95, O109 2.15, N147 1.95, N138 1.99, N129 2.05", "N129": "C128 1.45, C130 1.46, Ga127 2.05"}, "bader_charges_e": {"O109": -1.39, "O121": -1.33, "H124": 0.57, "Ga127": 1.76, "N129": -1.2}, "gap_eV": {"r²SCAN+rVV10": 3.61, "HSE06-D3(BJ)": 4.61}, "dipole_e_Å": 0.48, "other_bonds_since_the_reactants": "Hf100–N147, Hf107–N138 and O121–Ga127 formed, and Hf107–O121 parted"}, {"state": "the path's end", "is": "a minimum", "energy_eV": -3.74, "lengths_Å": {"H124–N129": 1.02, "Ga127–O109": 2.09, "O121–H124": 2.78, "Ga127–N129": 2.26}, "bonded_neighbours_Å": {"O109": "Ga127 2.09, Hf100 2.15, Hf107 2.17, Hf97 2.26", "O121": "Ga127 1.83, Hf97 2.00", "H124": "N129 1.02", "Ga127": "O121 1.83, O109 2.09, N147 1.94, N138 1.98, N129 2.26", "N129": "H124 1.02, C128 1.47, C130 1.47, Ga127 2.26"}, "bader_charges_e": {"O109": -1.39, "O121": -1.31, "H124": 0.38, "Ga127": 1.78, "N129": -1.07}, "gap_eV": {"r²SCAN+rVV10": 4.32, "HSE06-D3(BJ)": 5.24}, "dipole_e_Å": 1.0, "other_bonds_since_the_reactants": "Hf100–N147, Hf107–N138 and O121–Ga127 formed, and Hf107–O121 parted"}, {"state": "the surface after the step", "is": "a minimum", "lengths_Å": {"Ga127–O109": 1.93}, "bonded_neighbours_Å": {"O109": "Ga127 1.93, Hf100 2.17, Hf107 2.20, Hf97 2.30", "O121": "Ga127 1.82, Hf97 2.01", "Ga127": "O121 1.82, O109 1.93, N147 1.90, N138 1.93"}, "bader_charges_e": {"O109": -1.39, "O121": -1.3, "Ga127": 1.74}, "gap_eV": {"r²SCAN+rVV10": 4.21, "HSE06-D3(BJ)": 5.23}, "band_edges_from_the_vacuum_eV": {"r²SCAN+rVV10": {"highest_filled": -5.78, "lowest_empty": -1.57}, "HSE06-D3(BJ)": {"highest_filled": -6.41, "lowest_empty": -1.17}}, "dipole_e_Å": 0.45, "other_bonds_since_the_reactants": "Hf100–N147, Hf107–N138 and O121–Ga127 formed, and Hf107–O121 parted"}, {"state": "the leaving gas", "is": "a molecule of C₂H₇N", "lengths_Å": {"H124–N129": 1.01}, "bonded_neighbours_Å": {"H124": "N129 1.01", "N129": "H124 1.01, C130 1.45, C128 1.45"}, "bader_charges_e": {"H124": 0.34, "N129": -1.03}, "homo_lumo_gap_eV": {"r²SCAN+rVV10": 5.15, "HSE06-D3(BJ)": 5.6}}]}, "structures": {"about": "Positions in Å of the reacting groups and the atoms that hold them, with the vacuum along +z. The slab is periodic in its plane, so two bonded atoms may be printed a cell apart. The minima and saddles are r²SCAN+rVV10's.", "the path's start": "Hf97 -3.60 9.32 14.68; Hf100 -1.12 6.88 14.99; Hf107 -0.64 10.88 15.21; O109 -1.60 8.93 15.30; O121 -3.67 8.80 16.80; H124 -4.41 9.09 17.34; Ga127 -2.00 8.79 17.77; C128 -1.94 8.86 20.70; N129 -2.73 8.66 19.51; C130 -3.84 7.78 19.79; H131 -1.57 7.92 21.13; H132 -1.07 9.49 20.50; H133 -2.53 9.35 21.49; H134 -4.41 7.53 18.89; H135 -4.54 8.24 20.51; H136 -3.52 6.82 20.24; C137 -2.49 11.49 17.89; N138 -1.34 10.64 17.50; C139 -0.23 11.05 18.40; H140 -2.21 12.55 17.85; H141 -2.83 11.24 18.90; H142 -3.34 11.36 17.21; H143 -0.60 11.19 19.42; H144 0.57 10.31 18.41; H145 0.20 12.00 18.07; C146 0.36 7.50 17.91; N147 -0.98 7.17 17.35; C148 -1.49 6.04 18.16; H149 0.80 8.33 17.37; H150 1.02 6.63 17.83; H151 0.28 7.76 18.98; H152 -2.52 5.81 17.90; H153 -1.44 6.28 19.23; H154 -0.87 5.15 17.99", "the saddle": "Hf97 -3.64 9.31 14.74; Hf100 -1.10 6.85 14.96; Hf107 -0.63 10.89 15.20; O109 -1.56 8.91 15.39; O121 -3.78 8.82 16.75; H124 -3.95 8.93 17.88; Ga127 -1.98 8.72 17.49; C128 -3.08 9.21 20.35; N129 -3.27 8.54 19.07; C130 -3.96 7.27 19.33; H131 -2.55 8.56 21.06; H132 -2.48 10.12 20.24; H133 -4.04 9.49 20.81; H134 -4.13 6.72 18.41; H135 -4.94 7.47 19.79; H136 -3.40 6.62 20.02; C137 -2.52 11.48 17.83; N138 -1.36 10.61 17.51; C139 -0.29 10.97 18.46; H140 -2.23 12.53 17.77; H141 -2.90 11.30 18.84; H142 -3.35 11.32 17.14; H143 -0.66 10.96 19.50; H144 0.55 10.29 18.38; H145 0.08 11.98 18.25; C146 0.43 7.55 17.90; N147 -0.88 7.12 17.36; C148 -1.29 5.96 18.17; H149 0.82 8.40 17.35; H150 1.14 6.72 17.82; H151 0.34 7.82 18.96; H152 -2.28 5.61 17.88; H153 -1.29 6.21 19.24; H154 -0.57 5.15 18.02", "the path's end": "Hf97 -3.65 9.29 14.77; Hf100 -1.10 6.84 14.94; Hf107 -0.63 10.89 15.18; O109 -1.51 8.91 15.37; O121 -3.76 8.77 16.70; H124 -3.40 9.62 19.33; Ga127 -2.06 8.77 17.37; C128 -2.16 8.70 20.63; N129 -2.99 8.70 19.43; C130 -4.12 7.76 19.56; H131 -1.72 7.71 20.77; H132 -1.35 9.42 20.52; H133 -2.74 8.95 21.53; H134 -4.73 7.81 18.66; H135 -4.73 8.00 20.44; H136 -3.74 6.75 19.68; C137 -2.52 11.51 17.90; N138 -1.40 10.63 17.52; C139 -0.28 10.97 18.42; H140 -2.27 12.56 17.75; H141 -2.77 11.39 18.97; H142 -3.42 11.29 17.32; H143 -0.63 11.05 19.46; H144 0.51 10.23 18.37; H145 0.15 11.94 18.16; C146 0.32 7.47 17.95; N147 -1.01 7.14 17.40; C148 -1.54 6.02 18.17; H149 0.77 8.30 17.40; H150 0.98 6.60 17.87; H151 0.24 7.75 19.02; H152 -2.56 5.78 17.87; H153 -1.51 6.22 19.25; H154 -0.92 5.13 18.00"}, "notes_on_the_results": {"doubts": ["As the surface before the step was relaxed, Hf107–O121 formed, so it may differ from its description."]}, "run_times": ["search for the step's paths with the learned potential PET-MAD and D3(BJ) (154 atoms): 4,509 s on 16 vCPUs (AMD EPYC).", "first guesses at the step's saddles with the learned potential PET-MAD and D3(BJ) (154 atoms): 696 s on 16 vCPUs (AMD EPYC).", "searches for saddles and their ends with a learned potential, and not DFT, 3 runs (154 atoms): 34 to 166 s each on one shared H100.", "turning groups about their bonds, with no energies: 3 s on 4 vCPUs (AMD EPYC).", "relaxations with a learned potential, and not DFT, 2 runs (144 to 154 atoms): 48 to 73 s each on one shared H100.", "checks of the proposed structures with the learned potential PET-MAD and D3(BJ), 2 runs (154 atoms): 79 to 566 s each on 8 vCPUs (AMD EPYC).", "r²SCAN+rVV10 relaxation in our DFT code, with the learned potential PET-MAD choosing the steps, 23 runs (126 to 154 atoms): 44 to 625 s each on 16 vCPUs (AMD EPYC, Intel Xeon).", "r²SCAN+rVV10 single point in our DFT code, with a search for lower electronic states, 28 runs (126 to 154 atoms): 99 to 499 s each on 16 vCPUs (AMD EPYC, Intel Xeon, Intel Xeon 6975P-C).", "r²SCAN+rVV10 relaxation of a molecule in our DFT code, with the learned potential PET-MAD choosing the steps (28 atoms): 26 s on 16 vCPUs (AMD EPYC).", "r²SCAN+rVV10 single point of a molecule in our DFT code, with a search for lower electronic states (28 atoms): 31 s on 16 vCPUs (AMD EPYC).", "r²SCAN+rVV10 search for saddles and their ends in our DFT code, with the learned potential PET-MAD choosing the steps, 2 runs (154 atoms): 1,062 to 1,272 s each on 16 vCPUs (Intel Xeon).", "search for the lowest product with the learned potential PET-MAD and D3(BJ) (154 atoms): 737 s on 16 vCPUs (AMD EPYC).", "r²SCAN+rVV10 relaxation of a molecule in our DFT code, with the learned potential PET-MAD choosing the steps, 4 runs (10 atoms): 26 to 30 s each on 8 vCPUs (AMD EPYC, Intel Xeon).", "r²SCAN+rVV10 single point of a molecule in our DFT code, with a search for lower electronic states, 4 runs (10 atoms): 22 to 71 s each on 8 vCPUs (AMD EPYC, Intel Xeon).", "rev-vdW-DF2 single point in our DFT code, with a search for lower electronic states, 3 runs (126 to 144 atoms): 68 to 139 s each on 16 vCPUs (AMD EPYC, Intel Xeon).", "RPBE single point in our DFT code, with a search for lower electronic states, 3 runs (126 to 144 atoms): 72 to 252 s each on 16 vCPUs (AMD EPYC 9755, Intel Xeon).", "HSE06-D3(BJ) single point in our DFT code, with a search for lower electronic states, 3 runs (126 to 144 atoms): 22 to 26 s each on one H100.", "ωB97M-V single point in our DFT code, with a search for lower electronic states, 3 runs (126 to 144 atoms): 58 to 73 s each on one H100.", "rev-vdW-DF2 single point of a molecule in our DFT code, with a search for lower electronic states (28 atoms): 20 s on 16 vCPUs (AMD EPYC).", "RPBE single point of a molecule in our DFT code, with a search for lower electronic states (28 atoms): 12 s on 16 vCPUs (AMD EPYC).", "HSE06-D3(BJ) single point of a molecule in our DFT code, with a search for lower electronic states (28 atoms): 14 s on one H200.", "ωB97M-V single point of a molecule in our DFT code, with a search for lower electronic states (28 atoms): 24 s on one H200.", "rev-vdW-DF2 single point of a molecule in our DFT code, with a search for lower electronic states, 2 runs (10 atoms): 19 to 20 s each on 8 vCPUs (AMD EPYC, AMD EPYC 9755).", "RPBE single point of a molecule in our DFT code, with a search for lower electronic states, 2 runs (10 atoms): 9 to 13 s each on 8 vCPUs (AMD EPYC, AMD EPYC 9755).", "HSE06-D3(BJ) single point of a molecule in our DFT code, with a search for lower electronic states, 2 runs (10 atoms): 22 to 24 s each on 8 vCPUs (AMD EPYC, AMD EPYC 9755).", "ωB97M-V single point of a molecule in our DFT code, with a search for lower electronic states, 2 runs (10 atoms): 57 to 116 s each on 8 vCPUs (AMD EPYC, AMD EPYC 9755).", "rev-vdW-DF2 single points on 3 structures in our DFT code, with a search for lower electronic states (154 atoms): 528 s on 16 vCPUs (Intel Xeon).", "RPBE single points on 3 structures in our DFT code, with a search for lower electronic states (154 atoms): 196 s on 16 vCPUs (AMD EPYC).", "HSE06-D3(BJ) single points on 3 structures in our DFT code, with a search for lower electronic states (154 atoms): 84 s on one H100.", "ωB97M-V single points on 3 structures in our DFT code, with a search for lower electronic states (154 atoms): 171 s on one H100.", "r²SCAN+rVV10 force constants by finite differences in our DFT code, 11 runs (28 to 154 atoms): 399 to 3,012 s each on 16 vCPUs (AMD EPYC, AMD EPYC 9755, Intel Xeon).", "r²SCAN+rVV10 force constants by finite differences in our DFT code, 2 runs (10 atoms): 162 to 299 s each on 8 vCPUs (AMD EPYC, AMD EPYC 9755).", "rev-vdW-DF2 single points on 4 structures in our DFT code, with a search for lower electronic states (154 atoms): 414 s on 16 vCPUs (Intel Xeon).", "RPBE single points on 4 structures in our DFT code, with a search for lower electronic states (154 atoms): 255 s on 16 vCPUs (Intel Xeon).", "HSE06-D3(BJ) single points on 4 structures in our DFT code, with a search for lower electronic states (154 atoms): 5,748 s on 16 vCPUs (Intel Xeon Platinum 8488C).", "ωB97M-V single points on 4 structures in our DFT code, with a search for lower electronic states (154 atoms): 209 s on one H100."]}